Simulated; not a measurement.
{"property": "binding energies and charge levels of a defect pair", "host": "β-Si₃N₄", "formula": "Si3N4", "space_group": "P6_3/m", "defect": "C on a site of N next to an interstitial O", "symbol": "C_N–O_i", "method": "The defects' values and the gaps are calculated by DFT, and not measured. The main ones are the hybrid HSE06's, with PBE0's and r²SCAN's beside them where those were obtained. The program is the DFT code, a plane-wave PAW code, at 420 eV, with one mean-value k-point in each supercell. In every functional the cell is held at r²SCAN's lattice, and the host's sites and the distances between them are r²SCAN's. At each charge r²SCAN relaxed many starts in the small cell (sites, bonds made or broken, spins and random moves), and the best of those in the main cell. HSE06 then relaxed the best few at the charges that might be stable, with further starts where a carrier might settle on one atom. PBE0, whose gap is wider, relaxed HSE06's lowest states again. Charged cells have Kumagai and Oba's correction (Phys. Rev. B 89, 195205), by our own code, with the static permittivity. Band edges are the perfect crystal's in the same functional, a hybrid's from a coarse mesh plus r²SCAN's change to a fine one, and they aren't shifted to the measured gap. As a check of the size, r²SCAN's lowest structures were relaxed again in the large cell. There is no spin–orbit coupling, dispersion term or vibrational energy. Each run's spin is collinear and fixed. Open shells with no net spin were tried only on dangling bonds in a covalent crystal, or where some moments had turned over by themselves. Holes on separate anions were mostly tried only with parallel spins, so their net spin is undecided.", "known_error": "Against 60 measured levels of pairs, most of them in Si and none a deep one in an oxide, this method's HSE06 missed by 0.09 eV on average and by at most 0.42, so close levels or spins may be in the wrong order, and 14 of the 60 came out metastable or at or beyond a band's edge. Against 18 measured binding energies HSE06 missed by 0.21 eV on average and by at most 0.74, nearly always binding too strongly. Other functionals' values weren't checked against measurements. Levels in wide-gap oxides and nitrides are probably less sure, since they move with the share of exact exchange. The large cell moved about 95% of r²SCAN's levels and bindings by 0.09 eV or less, though it tends to move a layered host's further. Searching 61 defects again, with three times the random moves, found a lower state in HSE06 for 5 of them, by 0.2 to 0.5 eV, and at 7 of 183 stable charges.", "definitions": "The two parts are nearest neighbours of their kinds of site, and an interstitial lies beside its partner or on an atom beside it. A binding energy is the separate parts' energy less the pair's, so it's positive where they attract. At a fixed charge the parts share it in the cheapest way that their counted states allow, which may leave a hole (h⁺) or an electron (e⁻) to the crystal. At a given Fermi level each has its own stable charge, and electrons come and go at that level. A neutral defect is the lowest of its neutral state and its charged ones with their carriers given to the crystal, at the band's edge or self-trapped. Each charge has the lowest sites, shape and spin that were found for it, so a level may join states on unlike sites. Levels are thermodynamic. Stable charges, structures and unlabelled values are HSE06's. A level at or just beyond an edge is of a localised state, and may lie inside the real gap, above all where HSE06's is too narrow. Another functional's values are for the same charges, from its own valence band, and may lie outside its own gap. They're left out where no such state was obtained in it, or its lowest isn't counted. A state isn't counted if a carrier has over 30% of its weight spread on the far half of the atoms, so shallow, hydrogen-like levels are missing, and such a donor or acceptor shows as charged across the gap. Nor is one in which the host breaks down at an extreme charge, by joining its anions with more holes than the parts bring or by further atoms leaving their sites, though most that have a milder charge's shape do count, as do most pairs with v_O at +2. Such states weren't searched in full. A state's energy is its cell's less the perfect cell's, with its electrons exchanged at the valence band's top and no reservoir for its atoms. Its nearest atoms are in Å from its middle. An atom's moment is the spin in its share of the cell, which can be a neighbour's dangling bond's. A small v is a vacancy.", "notes_with_values_in_HSE06_unless_they_name_another_method": ["Some of these results are doubtful; see the notes after them."], "band_gap_eV": {"HSE06": 5.78, "PBE0": 6.54, "r2SCAN": 4.99}, "binding_energies": {"at_fixed_charge": [{"reaction": "C_N(+1) + O_i(+1) → C_N–O_i(+2)", "binding_eV": {"HSE06": 2.59, "PBE0": 2.6, "r2SCAN": 2.59, "r2SCAN_in_the_large_cell": 2.61}}, {"reaction": "C_N(+1) + O_i(0) → C_N–O_i(+1)", "binding_eV": {"HSE06": 2.06, "PBE0": 2.07, "r2SCAN": 2.1, "r2SCAN_in_the_large_cell": 2.12}}, {"reaction": "C_N(0) + O_i(0) → C_N–O_i(0)", "binding_eV": {"HSE06": 1.9, "PBE0": 1.9, "r2SCAN": 1.83, "r2SCAN_in_the_large_cell": 1.82}}, {"reaction": "C_N(-1) + O_i(0) → C_N–O_i(-1)", "binding_eV": {"HSE06": 2.53, "PBE0": 2.53, "r2SCAN": 2.49, "r2SCAN_in_the_large_cell": 2.48}}, {"reaction": "C_N(-1) + O_i(-2) → C_N–O_i(-3)", "binding_eV": {"HSE06": -0.78, "PBE0": -0.78, "r2SCAN": -0.78, "r2SCAN_in_the_large_cell": -0.65}}], "by_fermi_level_in_HSE06": [{"fermi_level": "the valence band's top", "reaction": "C_N(+1) + O_i(+1) → C_N–O_i(+2)", "binding_eV": {"HSE06": 2.59}}, {"fermi_level": "mid-gap", "reaction": "C_N(-1) + O_i(-2) → C_N–O_i(-1) + 2 e⁻", "binding_eV": {"HSE06": 1.71}}, {"fermi_level": "the conduction band's bottom", "reaction": "C_N(-1) + O_i(-2) → C_N–O_i(-3)", "binding_eV": {"HSE06": -0.78}}], "between_neutral_defects_in_HSE06": {"binding_eV": {"HSE06": 1.9}, "with_their_carriers_in_the_crystal": []}}, "stable_charges_in_HSE06": [2, 1, 0, -1, -3], "charge_transition_levels": [{"transition": "(+2/+1)", "above_valence_band_eV": {"HSE06": 0.6, "PBE0": 0.99, "r2SCAN": -0.07, "r2SCAN_in_the_large_cell": -0.05}, "below_conduction_band_in_HSE06_eV": 5.17}, {"transition": "(+1/0)", "above_valence_band_eV": {"HSE06": 1.29, "PBE0": 1.66, "r2SCAN": 0.58, "r2SCAN_in_the_large_cell": 0.61}, "below_conduction_band_in_HSE06_eV": 4.49}, {"transition": "(0/-1)", "above_valence_band_eV": {"HSE06": 1.43, "PBE0": 1.81, "r2SCAN": 0.84, "r2SCAN_in_the_large_cell": 0.86}, "below_conduction_band_in_HSE06_eV": 4.35}, {"transition": "(-1/-3)", "above_valence_band_eV": {"HSE06": 4.13, "PBE0": 4.52, "r2SCAN": 3.42, "r2SCAN_in_the_large_cell": 3.33}, "below_conduction_band_in_HSE06_eV": 1.64}], "levels_of_metastable_charges_between": [{"transition": "(-1/-2)", "above_valence_band_eV": {"HSE06": 4.93, "r2SCAN": 4.02}, "below_conduction_band_in_HSE06_eV": 0.85}, {"transition": "(-2/-3)", "above_valence_band_eV": {"HSE06": 3.33, "r2SCAN": 2.81}, "below_conduction_band_in_HSE06_eV": 2.44}], "parts_alone": {"C_N": {"stable_charges_in_HSE06": [1, 0, -1], "charge_transition_levels": [{"transition": "(+1/0)", "above_valence_band_eV": {"HSE06": 1.13, "PBE0": 1.5, "r2SCAN": 0.3, "r2SCAN_in_the_large_cell": 0.31}, "below_conduction_band_in_HSE06_eV": 4.65}, {"transition": "(0/-1)", "above_valence_band_eV": {"HSE06": 2.06, "PBE0": 2.44, "r2SCAN": 1.51, "r2SCAN_in_the_large_cell": 1.52}, "below_conduction_band_in_HSE06_eV": 3.72}]}, "O_i": {"stable_charges_in_HSE06": [1, 0, -2], "charge_transition_levels": [{"transition": "(+1/0)", "above_valence_band_eV": {"HSE06": 0.08, "PBE0": 0.46, "r2SCAN": -0.55, "r2SCAN_in_the_large_cell": -0.53}, "below_conduction_band_in_HSE06_eV": 5.7}, {"transition": "(0/-2)", "above_valence_band_eV": {"HSE06": 2.48, "PBE0": 2.86, "r2SCAN": 1.78, "r2SCAN_in_the_large_cell": 1.76}, "below_conduction_band_in_HSE06_eV": 3.3}], "levels_of_metastable_charges_between": [{"transition": "(0/-1)", "above_valence_band_eV": {"HSE06": 2.54, "PBE0": 2.92, "r2SCAN": 1.73, "r2SCAN_in_the_large_cell": 1.73}, "below_conduction_band_in_HSE06_eV": 3.24}, {"transition": "(-1/-2)", "above_valence_band_eV": {"HSE06": 2.41, "PBE0": 2.8, "r2SCAN": 1.82, "r2SCAN_in_the_large_cell": 1.79}, "below_conduction_band_in_HSE06_eV": 3.36}]}}, "states": [{"method": "HSE06", "charge": 3, "stable_for_fermi_levels_eV": null, "net_spin_μB": 0, "structure": "One C lies between the sites, with 1 O at 1.32 Å, 1 N at 1.34 Å and 1 Si at 1.92 Å. One O lies 0.59 Å from a 3-fold site of N, with 1 C at 1.32 Å, 2 Si at 1.87 to 1.91 Å and 1 N at 2.30 Å. Those two atoms are 1.32 Å apart.", "energy_eV": {"HSE06": -429.982}, "of_which_Kumagai_Oba_correction_eV": 2.086}, {"method": "HSE06", "charge": 2, "stable_for_fermi_levels_eV": [0.0, 0.6], "net_spin_μB": 1, "structure": "One O lies 0.60 Å from a 3-fold site of N, with 1 C at 1.37 Å and 2 Si at 1.78 to 1.81 Å. One C lies between the sites, with 1 O at 1.37 Å, 1 N at 1.46 Å and 1 Si at 1.86 Å. Those two atoms are 1.37 Å apart. Its largest moments, in μB, are 0.68 on C.", "energy_eV": {"HSE06": -430.161}, "of_which_Kumagai_Oba_correction_eV": 0.973, "nearest_atoms": ["O -0.50 -0.16 -0.45", "C 0.50 0.16 0.45", "N 0.18 0.06 1.87", "Si -1.67 1.18 -0.61", "Si -0.24 -1.95 -0.60", "Si 1.97 0.89 -0.41"]}, {"method": "HSE06", "charge": 1, "stable_for_fermi_levels_eV": [0.6, 1.29], "net_spin_μB": 0, "structure": "One O lies 0.89 Å from a 3-fold site of N, with 1 C at 1.23 Å and 1 Si at 1.63 Å. One C lies 0.38 Å from a 3-fold site of N, with 1 O at 1.23 Å and 2 Si at 1.86 to 1.88 Å. Those two atoms are 1.23 Å apart.", "energy_eV": {"HSE06": -429.557}, "of_which_Kumagai_Oba_correction_eV": 0.285, "nearest_atoms": ["O -0.41 0.46 0.01", "C 0.41 -0.46 -0.01", "Si -1.91 1.08 0.00", "Si 2.02 0.47 -0.01", "Si -0.11 -2.27 0.00", "N -1.68 1.81 1.52", "N -1.67 1.80 -1.52"], "next_state_found": {"method": "HSE06", "higher_by_eV": {"HSE06": 0.12}, "net_spin_μB": 0, "structure": "One O lies 0.77 Å from a 3-fold site of N, with 1 C at 1.41 Å and 2 Si at 1.65 to 1.90 Å. One C lies 0.98 Å from a 3-fold site of N, with 1 O at 1.41 Å, 1 N at 1.57 Å and 2 Si at 1.86 to 1.92 Å. Those two atoms are 1.41 Å apart."}}, {"method": "HSE06", "charge": 0, "stable_for_fermi_levels_eV": [1.29, 1.43], "net_spin_μB": 1, "structure": "One O lies between the sites, with 1 C at 1.36 Å, 4 Si at 2.40 to 2.54 Å and 6 N at 2.61 to 2.95 Å. One C lies 0.34 Å from a 3-fold site of N, with 1 O at 1.36 Å and 3 Si at 1.85 to 1.89 Å. Those two atoms are 1.36 Å apart. Its largest moments, in μB, are 0.66 on O and 0.14 on C.", "energy_eV": {"HSE06": -428.271}, "of_which_Kumagai_Oba_correction_eV": 0, "nearest_atoms": ["O 0.68 0.00 0.00", "C -0.68 0.00 0.00", "Si -0.86 -1.84 0.00", "Si -1.04 1.06 -1.52", "Si -1.04 1.06 1.52"], "next_state_found": {"method": "HSE06", "higher_by_eV": {"HSE06": 0.46}, "net_spin_μB": 1, "structure": "One O lies between the sites, with 1 C at 1.48 Å and 1 Si at 1.69 Å. One C lies 0.30 Å from a 3-fold site of N, with 1 O at 1.48 Å and 3 Si at 1.84 to 1.86 Å. Those two atoms are 1.48 Å apart. Of the host's other atoms, these have drawn apart: Si–N from 1.73 to 2.48 Å. Its largest moments, in μB, are 0.78 on N."}}, {"method": "HSE06", "charge": -1, "stable_for_fermi_levels_eV": [1.43, 4.13], "net_spin_μB": 0, "structure": "One O lies between the sites, with 1 C at 1.46 Å and 1 Si at 1.86 Å. One C lies 0.38 Å from a 3-fold site of N, with 1 O at 1.46 Å and 3 Si at 1.85 Å. Those two atoms are 1.46 Å apart.", "energy_eV": {"HSE06": -426.845}, "of_which_Kumagai_Oba_correction_eV": 0.155, "nearest_atoms": ["O 0.72 0.10 0.00", "C -0.72 -0.10 0.00", "Si -1.14 0.82 -1.54", "Si -1.14 0.82 1.54", "Si -0.87 -1.95 0.00", "Si 1.01 1.93 0.00"], "next_state_found": {"method": "HSE06", "higher_by_eV": {"HSE06": 0.29}, "net_spin_μB": 0, "structure": "One O lies between the sites, with 1 C at 1.48 Å and 1 Si at 1.82 Å. One C lies on a 3-fold site of N, with 1 O at 1.48 Å and 3 Si at 1.79 Å. Those two atoms are 1.48 Å apart."}}, {"method": "HSE06", "charge": -2, "stable_for_fermi_levels_eV": null, "net_spin_μB": 1, "structure": "One Si lies between the sites, with 1 O at 1.60 Å and 3 N at 1.74 to 1.76 Å. One O lies between the sites, with 1 Si at 1.60 Å. One C lies on a 3-fold site of N, with 3 Si at 1.78 to 1.79 Å and 1 O at 2.27 Å. A 4-fold site of Si is empty, 1.01 Å from the Si, 2.62 Å from the O and 3.39 Å from the C. Its largest moments, in μB, are 0.54 on C and 0.32 on O.", "energy_eV": {"HSE06": -421.915}, "of_which_Kumagai_Oba_correction_eV": 0.744}, {"method": "HSE06", "charge": -3, "stable_for_fermi_levels_eV": [4.13, 5.78], "net_spin_μB": 0, "structure": "One Si lies between the sites, with 1 O at 1.64 Å and 3 N at 1.76 to 1.78 Å. One O lies between the sites, with 2 Si at 1.64 to 1.78 Å. One C lies on a 3-fold site of N, with 3 Si at 1.75 Å. A 4-fold site of Si is empty, 1.21 Å from the Si, 2.82 Å from the O and 3.37 Å from the C.", "energy_eV": {"HSE06": -418.581}, "of_which_Kumagai_Oba_correction_eV": 1.688, "nearest_atoms": ["Si 0.12 -0.61 0.00", "O -1.48 -0.24 0.00", "C 0.17 2.03 0.00", "Si 0.99 1.56 -1.48", "Si 0.99 1.56 1.48", "Si -1.47 2.63 0.00", "N 0.97 -0.18 1.48", "N 0.98 -0.18 -1.48", "N -0.21 -2.35 0.00", "Si -2.95 -1.24 0.00", "N 2.63 -2.27 0.00", "N -3.84 0.26 0.00"], "next_state_found": {"method": "HSE06", "higher_by_eV": {"HSE06": 0.07}, "net_spin_μB": 0, "structure": "One Si lies between the sites, with 1 O at 1.62 Å and 3 N at 1.73 to 1.75 Å. One C lies 0.51 Å from a 3-fold site of N, with 4 Si at 1.81 to 1.98 Å. One O lies between the sites, with 2 Si at 1.62 to 1.86 Å. A 4-fold site of Si is empty, 1.17 Å from the Si, 3.66 Å from the C and 2.78 Å from the O. Of the host's other atoms, these have drawn apart: N–Si from 1.73 to 2.32 Å."}}, {"method": "HSE06", "charge": -4, "stable_for_fermi_levels_eV": null, "net_spin_μB": 1, "structure": "One Si lies between the sites, with 1 O at 1.63 Å and 3 N at 1.77 to 1.80 Å. One C lies on a 3-fold site of N, with 3 Si at 1.75 to 1.76 Å. One O lies between the sites, with 2 Si at 1.63 to 1.83 Å. A 4-fold site of Si is empty, 1.29 Å from the Si, 3.29 Å from the C and 2.88 Å from the O. Its largest moments, in μB, are 0.25 on Si and 0.25 on Si.", "energy_eV": {"HSE06": -411.813}, "of_which_Kumagai_Oba_correction_eV": 2.936}], "search": {"charges_tried": [-5, -4, -3, -2, -1, 0, 1, 2, 3, 4, 5], "r2SCAN_relaxations_in_the_small_cell": 670, "r2SCAN_relaxations_in_the_main_cell": 66, "HSE06_relaxations": 29}, "host_crystal": {"lattice": "relaxed in r²SCAN", "primitive_cell_Å": ["0.0000 0.0000 -2.9056", "3.8027 -6.5865 0.0000", "-7.6055 0.0000 0.0000"], "atoms_Å": ["Si -4.0126 -3.9121 -2.1792", "Si 0.2099 -2.6744 -0.7264", "Si 1.3817 -5.4311 -0.7264", "Si -5.1844 -1.1554 -2.1792", "Si -2.2112 -1.5190 -2.1792", "Si -1.5916 -5.0676 -0.7264", "N -3.8027 -2.1955 -2.1792", "N 0.0000 -4.3910 -0.7264", "N -2.4278 -4.6168 -2.1792", "N -1.3750 -1.9697 -0.7264", "N -4.8211 -4.4109 -0.7264", "N 1.0184 -2.1756 -2.1792", "N 1.4094 -6.3806 -2.1792", "N -5.2121 -0.2059 -0.7264"], "static_permittivity_in_r2SCAN_xx_yy_zz": [7.7, 7.7, 7.7], "supercells": {"small": {"atoms": 84, "nearest_image_Å": 9.6}, "main": {"atoms": 168, "nearest_image_Å": 13.2, "matrix": [[0, 2, 1], [0, 1, -1], [-4, -1, 0]], "k_point": [0.105, -0.188, -0.292]}, "large": {"atoms": 336, "nearest_image_Å": 16.3}}}, "notes_on_the_results": {"notes_with_values_in_HSE06_unless_they_name_another_method": ["C_N–O_i(-3) has more of the host's atoms off their sites than at -1, so its further carriers may be held by the rearranged host as much as by the defect.", "O_i(-2) has more of the host's atoms off their sites than at 0, so its further carriers may be held by the rearranged host as much as by the defect."]}, "run_times": ["search of many r²SCAN relaxations, four at a time, in the small cell, 16 runs (84 to 85 atoms): 667 to 1,557 s each on 16 vCPUs (AMD EPYC, Intel Xeon).", "r²SCAN relaxation, in the main cell, 67 runs: 41 to 220 s each on 8 vCPUs (AMD EPYC, Intel Xeon).", "HSE06 band edges, in the primitive cell (14 atoms): 13 s on 32 vCPUs (AMD EPYC).", "r²SCAN band edges, in the primitive cell, 2 runs (14 atoms): 4 to 16 s each on 32 vCPUs (AMD EPYC).", "HSE06 relaxation, in the main cell, 30 runs: 5 to 23 s each on one H100.", "r²SCAN relaxation, in the large cell: 35 s on 32 vCPUs (AMD EPYC).", "r²SCAN relaxation, in the large cell, 6 runs: 5 to 8 s each on one H100.", "PBE0 relaxation, in the main cell, 7 runs: 5 to 7 s each on one H100.", "PBE0 band edges, in the primitive cell (14 atoms): 11 s on 32 vCPUs (AMD EPYC)."]}